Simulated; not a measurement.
{"formula": "AgAlSnSe4", "space_group": "I-4", "property": "band gap", "method": {"name": "HSE06, without phonons or spin–orbit coupling, but for the values that name the coupling", "program": "dft", "known_error": "In our tests on 80 compounds of Cu or Ag, HSE06 missed the measured gap by 0.35 eV on average, and was usually too narrow."}, "notes": ["The change that spin–orbit coupling makes to the gap is from HSE06 made self-consistent with it."], "values": {"band_gap_eV": 2.09, "gap_type": "direct", "valence_top_at": "Γ", "conduction_bottom_at": "Γ", "least_direct_gap_eV": 2.09, "band_gap_with_spin_orbit_eV": 1.97, "least_direct_gap_with_spin_orbit_eV": 1.97}, "measured": ["Measured on AgAlSnSe4 (tetragonal): band gap 1.85 eV."], "structure": {"cell": {"a": 5.907, "c": 10.712}, "sites": [["Ag", "2a", 0, 0, 0], ["Al", "2c", 0, 0.5, 0.25], ["Sn", "2b", 0, 0, 0.5], ["Se", "8g", 0.2465, 0.2402, 0.3563]], "relaxed_in": "r²SCAN+rVV10", "starting_structure": "a calculated one from the Materials Project"}, "ground_state": {"method": "r²SCAN+rVV10", "program": "dft", "energy_above_hull_meV_per_atom": 14, "band_gap_eV": 1.55, "band_gap_with_spin_orbit_eV": 1.46, "magnetic_order": "none"}, "run_times": {"this_property": ["HSE06 single point with band energies (7 atoms, 4×4×4 k-mesh, bands at 2 k-points): 31 s on 16 vCPUs (AMD EPYC).", "HSE06 single point (7 atoms, 3×3×3 k-mesh): 10 s on 16 vCPUs (AMD EPYC).", "HSE06+SOC single point (7 atoms, 3×3×3 k-mesh): 51 s on 16 vCPUs (AMD EPYC).", "Together these used 25 vCPU-minutes."]}}